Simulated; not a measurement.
{"material": "amorphous Ga₀.₆Ta₀.₄O₁.₉ on monolayer MoSe₂", "family": "amorphous insulators on monolayer channels", "design": {"channel": "MoSe2", "host": "Ga", "guest": "Ta", "share": 0.4, "nitrogen": 0}, "what": "one periodic stack of amorphous Ga₀.₆Ta₀.₄O₁.₉ and monolayer MoSe₂, with two interfaces", "formula": "Ga26Mo12Ta18H8O88Se24", "method": "A stack is periodic, with one perfect trigonal prismatic sheet of 12 formula units between the two faces of a film of the insulator. The film was melted and quenched alone by the learned potential PET-MAD, with every mass set to 25 u, and four hydrogens on each face, which extra anions balance (two H₂O in an oxide). Restraints kept it within 21 Å, the anions apart, and each hydrogen on an anion near its face. That potential, with D3's dispersion, laid the sheet on the film and set the stack's height. Then r²SCAN+rVV10 relaxed its atoms for up to about eight steps at Γ, and r²SCAN at one other k-point lined up the sheet and the film's middle by the potentials at their atoms. The insulator's edges are medians over 6 cells of the glass alone, which PET-MAD quenched and r²SCAN relaxed. They are from PBE0 with 1/ε∞ of exact exchange, in one snapshot of PET-MAD's zero-point and 300 K vibrations. The sheet is cut from the 2H crystal, as r²SCAN+rVV10 relaxes that. Its edges are the free sheet's in HSE06, each moved as spin–orbit coupling moves r²SCAN's. The code is our DFT code, but for the crystal, the spin–orbit shifts and the glass's ε∞, which are VASP's.", "check_against_measurements": {"summary": "This method failed its check, against 20 barriers for holes by photoemission on MoS₂ and WS₂ of one or more layers. A change of insulator was 1.31 eV off (root mean square), where 0.5 was allowed and predicting no change gives 1.28. The values were 1.0 eV off, and the worst, one each of TiO₂ and ZnO, 2.5 eV. Three changes of channel on silica were 0.95 eV off, against 0.57. Six conduction edges by internal photoemission were from 0.4 eV too low to 1.4 eV too high. These figures are from before hydrogen was tethered to the anions in the melt. The channel's gap, which the barrier for electrons subtracts, is unchecked, as are the density, the permittivity and the bonds.", "properties": {}}, "caveats": ["The barriers rest on the dipoles of the film's faces, which the potential and the assumed amount of hydrogen set, and the standard errors leave that out. The potential feels no long-range field, and nothing keeps a film unpolarised. So a stack's barriers are for the film's middle, between faces whose own can differ by 2 eV. An insulator that is grown on a sheet may meet it quite differently, and its screening of the sheet's gap isn't included.", "A stack has a gap if r²SCAN gives it over 0.3 eV at its one k-point. The others are averaged in, and the mean is unsound if they are the majority.", "By our own rule, a cell is partly crystallised if its cations' strongest Bragg peak is over half a perfect crystal's. Glassy ones have 0.15 to 0.4 of it, and some lie between.", "The hybrid's gaps of these glasses can miss those of real films by about 2 eV either way. Silica's is 9.9 eV against a measured 8.9 (Afanas'ev and Stesmans, 2000).", "The quick quench leaves defects in some films, such as molecules of water, or silicon with under four anions."], "this_stack": {"electron_barrier_ev": 1.402, "hole_barrier_ev": 2.692, "r2scan_gap_at_one_k_point_ev": 1.982}, "mean_of_all_stacks": {"electron_barrier_ev": 0.911, "hole_barrier_ev": 3.182, "percent_with_a_gap": 100.0}, "partly_crystallised": false, "strongest_bragg_peak_of_the_cations": 0.193, "closest_pair_across_without_hydrogen": {"atoms": "Se–O", "angstrom": 3.1}, "hydrogens_on_no_anion": 0, "oxygens_with_two_or_more_hydrogens": 1, "quench_ps": 14.1, "structure_from_learned_potential": {"lattice_angstrom": [[11.46, 0.0, 0.0], [-5.73, 9.924, 0.0], [0.0, 0.0, 25.878]], "sites_fractional": [["Mo", 0.1703, 0.6789, 0.0587], ["Se", 0.8378, 0.3467, 0.9949], ["Se", 0.8375, 0.3456, 0.1231], ["Mo", 0.3371, 0.0134, 0.0582], ["Se", 0.0035, 0.6786, 0.9949], ["Se", 0.0054, 0.6798, 0.1232], ["Mo", 0.1707, 0.1787, 0.059], ["Se", 0.8369, 0.8442, 0.9955], ["Se", 0.8385, 0.8459, 0.1233], ["Mo", 0.3372, 0.5122, 0.0591], ["Se", 0.0047, 0.1797, 0.9956], ["Se", 0.004, 0.179, 0.123], ["Mo", 0.5035, 0.8456, 0.0591], ["Se", 0.1708, 0.5119, 0.9949], ["Se", 0.1703, 0.5127, 0.123], ["Mo", 0.5039, 0.3454, 0.0591], ["Se", 0.1697, 0.0125, 0.9946], ["Se", 0.1711, 0.0126, 0.1226], ["Mo", 0.6715, 0.6793, 0.0597], ["Se", 0.3379, 0.3461, 0.995], ["Se", 0.337, 0.3453, 0.123], ["Mo", 0.8381, 0.012, 0.0592], ["Se", 0.505, 0.6793, 0.9956], ["Se", 0.5036, 0.6793, 0.1233], ["Mo", 0.6708, 0.1809, 0.0588], ["Se", 0.3376, 0.8454, 0.9949], ["Se", 0.3364, 0.8473, 0.1219], ["Mo", 0.8387, 0.5125, 0.0596], ["Se", 0.5046, 0.1806, 0.9943], ["Se", 0.5033, 0.1789, 0.1228], ["Mo", 0.0045, 0.8457, 0.0591], ["Se", 0.6724, 0.5131, 0.9961], ["Se", 0.6706, 0.5116, 0.1233], ["Mo", 0.0037, 0.3458, 0.0591], ["Se", 0.6704, 0.0125, 0.9955], ["Se", 0.6705, 0.0146, 0.1221], ["O", 0.3184, 0.0404, 0.4412], ["O", 0.3515, 0.7979, 0.7604], ["O", 0.0272, 0.3451, 0.3759], ["O", 0.6245, 0.8374, 0.4029], ["Ta", 0.4617, 0.2428, 0.765], ["O", 0.9315, 0.4288, 0.8004], ["O", 0.0071, 0.7105, 0.5761], ["O", 0.2479, 0.0326, 0.2564], ["Ga", 0.2523, 0.652, 0.5077], ["O", 0.2651, 0.8231, 0.5123], ["O", 0.8333, 0.0642, 0.6625], ["Ga", 0.8866, 0.1965, 0.7084], ["O", 0.9956, 0.3128, 0.6033], ["O", 0.1929, 0.2602, 0.5429], ["Ga", 0.4149, 0.3223, 0.6576], ["O", 0.09, 0.626, 0.7099], ["O", 0.5307, 0.2615, 0.6907], ["O", 0.8258, 0.1406, 0.7741], ["O", 0.532, 0.9468, 0.4854], ["O", 0.6089, 0.8789, 0.8179], ["O", 0.7057, 0.9054, 0.2331], ["O", 0.7391, 0.1092, 0.5666], ["O", 0.3492, 0.6697, 0.6568], ["Ta", 0.6382, 0.3091, 0.4097], ["Ga", 0.8547, 0.2891, 0.5614], ["O", 0.7127, 0.4029, 0.8664], ["Ta", 0.5119, 0.6776, 0.6448], ["Ga", 0.9839, 0.9688, 0.4141], ["O", 0.0623, 0.162, 0.2838], ["O", 0.6834, 0.6653, 0.3128], ["O", 0.3991, 0.6805, 0.4741], ["O", 0.2283, 0.2736, 0.3699], ["O", 0.1867, 0.9772, 0.5503], ["O", 0.5543, 0.5507, 0.8966], ["O", 0.6948, 0.317, 0.2325], ["O", 0.3235, 0.5437, 0.7594], ["Ta", 0.6257, 0.5135, 0.8437], ["O", 0.4592, 0.5778, 0.5823], ["O", 0.6079, 0.6459, 0.4797], ["O", 0.8184, 0.6708, 0.8469], ["Ga", 0.7137, 0.3822, 0.6985], ["O", 0.9544, 0.6902, 0.3455], ["Ta", 0.9985, 0.4136, 0.4466], ["O", 0.941, 0.8807, 0.2706], ["Ta", 0.1907, 0.9613, 0.6249], ["O", 0.2616, 0.3701, 0.6494], ["Ta", 0.5797, 0.8141, 0.4714], ["O", 0.1258, 0.9946, 0.3608], ["O", 0.4526, 0.547, 0.3887], ["Ga", 0.585, 0.2995, 0.5522], ["O", 0.2768, 0.1366, 0.643], ["O", 0.4955, 0.7669, 0.3104], ["O", 0.8766, 0.6382, 0.4835], ["O", 0.7216, 0.7172, 0.6592], ["O", 0.2334, 0.5388, 0.3275], ["O", 0.6158, 0.8439, 0.6101], ["Ga", 0.0935, 0.0739, 0.5267], ["Ga", 0.5705, 0.5276, 0.5538], ["O", 0.3348, 0.2887, 0.732], ["O", 0.0668, 0.3342, 0.7245], ["Ga", 0.129, 0.8301, 0.3651], ["O", 0.8941, 0.9456, 0.8024], ["O", 0.5021, 0.5192, 0.6837], ["O", 0.4714, 0.3372, 0.8256], ["Ta", 0.4158, 0.0171, 0.4942], ["O", 0.7526, 0.6665, 0.5652], ["O", 0.5632, 0.7665, 0.7181], ["O", 0.1163, 0.1076, 0.4535], ["Ga", 0.3388, 0.9475, 0.2665], ["O", 0.6949, 0.506, 0.4028], ["Ga", 0.1091, 0.0309, 0.2892], ["O", 0.5803, 0.1832, 0.462], ["Ga", 0.3135, 0.7083, 0.305], ["Ga", 0.5926, 0.7144, 0.3525], ["Ta", 0.9575, 0.1889, 0.3327], ["O", 0.7364, 0.884, 0.5156], ["O", 0.8072, 0.5326, 0.6566], ["O", 0.6171, 0.2272, 0.3478], ["O", 0.5281, 0.0342, 0.2651], ["Ta", 0.9278, 0.7993, 0.7995], ["O", 0.852, 0.5929, 0.2416], ["Ta", 0.4689, 0.7123, 0.7783], ["Ta", 0.7874, 0.9952, 0.5953], ["O", 0.8502, 0.9984, 0.8949], ["Ta", 0.2603, 0.4453, 0.3818], ["O", 0.9821, 0.8852, 0.5025], ["O", 0.6619, 0.4563, 0.754], ["O", 0.9026, 0.049, 0.3769], ["O", 0.1045, 0.8354, 0.8025], ["O", 0.6243, 0.2231, 0.7817], ["O", 0.9374, 0.291, 0.4971], ["Ta", 0.0624, 0.7712, 0.5083], ["O", 0.8514, 0.7174, 0.7392], ["O", 0.8107, 0.1751, 0.2995], ["O", 0.2129, 0.5387, 0.5605], ["O", 0.3424, 0.8626, 0.8639], ["O", 0.2655, 0.8342, 0.3281], ["O", 0.3517, 0.0632, 0.7788], ["Ga", 0.6603, 0.6088, 0.7256], ["O", 0.763, 0.3741, 0.5593], ["O", 0.086, 0.7859, 0.4308], ["Ga", 0.5445, 0.4893, 0.4391], ["O", 0.5261, 0.3811, 0.5997], ["Ta", 0.1745, 0.375, 0.5878], ["Ga", 0.546, 0.8821, 0.2538], ["O", 0.8397, 0.8005, 0.419], ["O", 0.193, 0.4527, 0.446], ["O", 0.0742, 0.5827, 0.4813], ["O", 0.278, 0.8801, 0.6544], ["Ga", 0.2619, 0.7381, 0.6941], ["O", 0.5867, 0.6239, 0.7922], ["O", 0.0134, 0.8661, 0.6511], ["O", 0.4578, 0.3062, 0.4104], ["Ga", 0.0085, 0.4623, 0.7355], ["Ga", 0.8721, 0.6559, 0.4119], ["O", 0.764, 0.1605, 0.8673], ["O", 0.3964, 0.6609, 0.8593], ["O", 0.9593, 0.0311, 0.575], ["O", 0.3512, 0.7957, 0.2405], ["O", 0.4594, 0.1191, 0.5532], ["Ga", 0.2864, 0.89, 0.8015], ["Ta", 0.8594, 0.6948, 0.6273], ["O", 0.5544, 0.4076, 0.5022], ["Ga", 0.2756, 0.1651, 0.4137], ["Ga", 0.7972, 0.7567, 0.498], ["Ga", 0.8443, 0.6947, 0.2931], ["O", 0.8447, 0.3351, 0.7], ["Ta", 0.782, 0.0162, 0.8286], ["Ga", 0.2496, 0.3887, 0.722], ["Ga", 0.6689, 0.2037, 0.2832], ["O", 0.8361, 0.3911, 0.4188], ["Ta", 0.7662, 0.3006, 0.8278], ["H", 0.8736, 0.9035, 0.2593], ["H", 0.7566, 0.4116, 0.2409], ["H", 0.7431, 0.9726, 0.2061], ["H", 0.8068, 0.5994, 0.2112], ["H", 0.3864, 0.7358, 0.8734], ["H", 0.8472, 0.0521, 0.9229], ["H", 0.4495, 0.6358, 0.8817], ["H", 0.3213, 0.9032, 0.8921]]}, "structure_after_r2scan": {"lattice_angstrom": [[11.46, 0.0, 0.0], [-5.73, 9.924, 0.0], [0.0, 0.0, 25.878]], "sites_fractional": [["Mo", 0.2194, 0.7791, 0.0699], ["Se", 0.8857, 0.4467, 0.005], ["Se", 0.8856, 0.4449, 0.1336], ["Mo", 0.387, 0.1148, 0.0689], ["Se", 0.0532, 0.7797, 0.0057], ["Se", 0.0538, 0.7791, 0.1347], ["Mo", 0.2193, 0.2796, 0.0693], ["Se", 0.8884, 0.9455, 0.0069], ["Se", 0.8874, 0.9462, 0.1344], ["Mo", 0.3853, 0.6118, 0.0691], ["Se", 0.052, 0.2786, 0.0052], ["Se", 0.0534, 0.28, 0.1339], ["Mo", 0.5527, 0.9458, 0.0697], ["Se", 0.2188, 0.6127, 0.0051], ["Se", 0.2185, 0.6111, 0.1335], ["Mo", 0.5527, 0.446, 0.0688], ["Se", 0.2188, 0.1125, 0.0052], ["Se", 0.2212, 0.1147, 0.1338], ["Mo", 0.7197, 0.7798, 0.0701], ["Se", 0.3858, 0.4455, 0.0046], ["Se", 0.3861, 0.4458, 0.1334], ["Mo", 0.8867, 0.1127, 0.0701], ["Se", 0.5535, 0.7795, 0.0052], ["Se", 0.5504, 0.7775, 0.1335], ["Mo", 0.7189, 0.2798, 0.0691], ["Se", 0.3862, 0.9459, 0.0054], ["Se", 0.3863, 0.9488, 0.1331], ["Mo", 0.8868, 0.6131, 0.0699], ["Se", 0.5534, 0.2806, 0.0042], ["Se", 0.5528, 0.2803, 0.1334], ["Mo", 0.0545, 0.9461, 0.0705], ["Se", 0.7208, 0.6142, 0.0052], ["Se", 0.7182, 0.612, 0.1333], ["Mo", 0.052, 0.4454, 0.0692], ["Se", 0.7198, 0.1119, 0.0055], ["Se", 0.7192, 0.1139, 0.1336], ["O", 0.3244, 0.0424, 0.4437], ["O", 0.3416, 0.7615, 0.7518], ["O", 0.0067, 0.324, 0.3788], ["O", 0.6022, 0.815, 0.404], ["Ta", 0.4718, 0.2126, 0.7553], ["O", 0.9344, 0.3981, 0.7946], ["O", 0.0144, 0.7262, 0.5744], ["O", 0.2238, 0.0193, 0.2578], ["Ga", 0.2391, 0.6163, 0.5036], ["O", 0.2531, 0.7857, 0.5148], ["O", 0.8224, 0.0293, 0.6616], ["Ga", 0.8808, 0.1666, 0.7052], ["O", 0.9928, 0.2778, 0.6071], ["O", 0.1769, 0.2259, 0.5411], ["Ga", 0.3991, 0.2727, 0.6481], ["O", 0.0816, 0.5912, 0.7004], ["O", 0.5285, 0.2268, 0.6789], ["O", 0.8217, 0.1168, 0.7721], ["O", 0.5069, 0.9186, 0.4837], ["O", 0.601, 0.8479, 0.8074], ["O", 0.6976, 0.92, 0.2383], ["O", 0.7511, 0.0676, 0.5614], ["O", 0.3336, 0.6227, 0.6494], ["Ta", 0.6125, 0.2917, 0.4292], ["Ga", 0.8433, 0.2464, 0.5689], ["O", 0.7135, 0.3682, 0.8572], ["Ta", 0.5073, 0.6579, 0.6349], ["Ga", 0.9631, 0.9437, 0.4165], ["O", 0.0254, 0.1375, 0.2878], ["O", 0.6668, 0.6532, 0.3123], ["O", 0.3983, 0.651, 0.4799], ["O", 0.2126, 0.2589, 0.3706], ["O", 0.1892, 0.9534, 0.5357], ["O", 0.5665, 0.5111, 0.8945], ["O", 0.6569, 0.3069, 0.2539], ["O", 0.318, 0.5092, 0.7513], ["Ta", 0.6246, 0.4745, 0.8382], ["O", 0.4668, 0.5558, 0.5735], ["O", 0.5968, 0.6146, 0.4769], ["O", 0.8152, 0.6363, 0.8289], ["Ga", 0.712, 0.3496, 0.6754], ["O", 0.9353, 0.67, 0.3457], ["Ta", 0.9767, 0.3958, 0.4487], ["O", 0.9186, 0.8641, 0.2702], ["Ta", 0.1768, 0.9151, 0.6154], ["O", 0.2679, 0.3434, 0.6443], ["Ta", 0.568, 0.7969, 0.4737], ["O", 0.0993, 0.9695, 0.3614], ["O", 0.4261, 0.5356, 0.3813], ["Ga", 0.5788, 0.2524, 0.5511], ["O", 0.2598, 0.0921, 0.6332], ["O", 0.4732, 0.7534, 0.3074], ["O", 0.8745, 0.621, 0.4734], ["O", 0.739, 0.7591, 0.6332], ["O", 0.2089, 0.5148, 0.3188], ["O", 0.5778, 0.8297, 0.6033], ["Ga", 0.0794, 0.0416, 0.5247], ["Ga", 0.5738, 0.4938, 0.5478], ["O", 0.3458, 0.2667, 0.7216], ["O", 0.0627, 0.3007, 0.7194], ["Ga", 0.1088, 0.8088, 0.3632], ["O", 0.891, 0.9177, 0.8005], ["O", 0.5309, 0.5129, 0.6689], ["O", 0.4706, 0.304, 0.8159], ["Ta", 0.3859, 0.9836, 0.5], ["O", 0.7562, 0.6272, 0.5585], ["O", 0.5548, 0.7347, 0.71], ["O", 0.098, 0.0914, 0.4528], ["Ga", 0.3134, 0.9317, 0.265], ["O", 0.6628, 0.4776, 0.3962], ["Ga", 0.0845, 0.0153, 0.2907], ["O", 0.5779, 0.165, 0.4811], ["Ga", 0.2902, 0.6864, 0.2965], ["Ga", 0.5729, 0.7057, 0.3491], ["Ta", 0.9224, 0.1612, 0.3381], ["O", 0.7252, 0.8479, 0.5161], ["O", 0.7948, 0.5249, 0.6513], ["O", 0.5803, 0.1955, 0.3688], ["O", 0.4993, 0.0228, 0.2749], ["Ta", 0.9162, 0.7708, 0.7833], ["O", 0.8459, 0.5754, 0.2452], ["Ta", 0.462, 0.6784, 0.7702], ["Ta", 0.7754, 0.9428, 0.5975], ["O", 0.7894, 0.932, 0.8944], ["Ta", 0.2324, 0.428, 0.3761], ["O", 0.9714, 0.863, 0.4915], ["O", 0.6593, 0.4121, 0.7436], ["O", 0.8776, 0.0289, 0.385], ["O", 0.0923, 0.8067, 0.7838], ["O", 0.6194, 0.1809, 0.7763], ["O", 0.9251, 0.2808, 0.5016], ["Ta", 0.0577, 0.7489, 0.4995], ["O", 0.8201, 0.7008, 0.7224], ["O", 0.7723, 0.1518, 0.3104], ["O", 0.1977, 0.5008, 0.5558], ["O", 0.3174, 0.8227, 0.8532], ["O", 0.2326, 0.8041, 0.321], ["O", 0.3499, 0.0324, 0.7672], ["Ga", 0.6421, 0.5565, 0.7234], ["O", 0.7356, 0.3109, 0.5879], ["O", 0.1217, 0.7857, 0.4302], ["Ga", 0.5207, 0.4837, 0.4285], ["O", 0.4966, 0.3344, 0.5872], ["Ta", 0.1679, 0.3445, 0.5861], ["Ga", 0.5308, 0.8834, 0.2555], ["O", 0.8158, 0.7747, 0.4141], ["O", 0.1808, 0.4644, 0.4403], ["O", 0.0547, 0.5628, 0.4855], ["O", 0.271, 0.8427, 0.6452], ["Ga", 0.255, 0.7018, 0.6854], ["O", 0.572, 0.5824, 0.7871], ["O", 0.0207, 0.8422, 0.6567], ["O", 0.4308, 0.2978, 0.4237], ["Ga", 0.005, 0.4316, 0.7294], ["Ga", 0.8303, 0.6219, 0.4049], ["O", 0.7639, 0.1303, 0.8634], ["O", 0.385, 0.6326, 0.8514], ["O", 0.9529, 0.976, 0.5771], ["O", 0.3402, 0.791, 0.2354], ["O", 0.4422, 0.0716, 0.5619], ["Ga", 0.2743, 0.8579, 0.7894], ["Ta", 0.8596, 0.6926, 0.6244], ["O", 0.6025, 0.3887, 0.4981], ["Ga", 0.2583, 0.1511, 0.4174], ["Ga", 0.7854, 0.7263, 0.4955], ["Ga", 0.8261, 0.6799, 0.2918], ["O", 0.8414, 0.3064, 0.6932], ["Ta", 0.7707, 0.9803, 0.825], ["Ga", 0.2448, 0.3523, 0.7162], ["Ga", 0.631, 0.1871, 0.302], ["O", 0.813, 0.3763, 0.4262], ["Ta", 0.7684, 0.2639, 0.8196], ["H", 0.852, 0.8882, 0.2588], ["H", 0.7328, 0.3984, 0.2571], ["H", 0.7428, 0.0029, 0.2188], ["H", 0.8067, 0.5762, 0.2122], ["H", 0.3654, 0.7042, 0.863], ["H", 0.7935, 0.992, 0.9213], ["H", 0.4379, 0.6171, 0.8769], ["H", 0.2983, 0.8638, 0.8818]]}, "definitions": "The barrier for holes is the channel's valence edge less the insulator's, and that for electrons is the insulator's conduction edge less the channel's. By our own rule, the glass's valence edge passes over one filled level for every 20 anions, which in oxides usually puts it 0.2 to 0.7 eV under the highest, and with nitrogen can put it further. Its conduction edge passes over up to as many empty levels that are spread over fewer than ten atoms.", "run_times": ["r²SCAN and HSE06 on the channel in our DFT code, 2 runs (3 to 12 atoms): 10 to 58 s each on 16 vCPUs (AMD EPYC).", "melt, quench and vibrations of the glass with PET-MAD, 6 runs (110 atoms): 1,133 to 1,298 s each on 4 vCPUs (Intel Xeon).", "r²SCAN relaxation of the glass in our DFT code, 6 runs (110 atoms): 248 to 396 s each on 16 vCPUs (AMD EPYC, Intel Xeon).", "levels of the glass in our DFT code, once with HSE06 and twice with dielectric-dependent PBE0, 6 runs (110 atoms): 344 to 570 s each on 16 vCPUs (AMD EPYC).", "melt and quench of the film with PET-MAD, 16 runs (140 atoms): 1,173 to 3,253 s each on 4 vCPUs (AMD EPYC, Intel Xeon).", "relaxation of the sheet on the film with PET-MAD and D3, 16 runs (176 atoms): 311 to 1,115 s each on 4 vCPUs (AMD EPYC, Intel Xeon).", "r²SCAN+rVV10 relaxation of the stack in our DFT code, 16 runs (176 atoms): 82 to 268 s each on 16 vCPUs (AMD EPYC, Intel Xeon)."]}